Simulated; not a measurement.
{"formula": "NiCuAu2", "space_group": "Cmmm", "property": "magnetic ground state among collinear orders", "method": {"name": "r²SCAN", "program": "dft", "known_error": "On metals of V to Ni other than oxides and halides in our tests, it told rightly whether a magnet has a net moment or is an antiferromagnet in 82 of 96, made strong magnets' net moments 14% too large on average, and gave moments to 13 of 22 that have no magnetic order. Its competing phases and elements may have used any of our builds. Put on one zero, their energies agreed within 0.13 meV per atom in nine of ten, but about one magnetic run in fifty ended in another state."}, "notes": ["The moments are spins alone, and a site's is that within a sphere whose radius is about 0.4 of its atom's shortest bond.", "The values with spin–orbit coupling rest on a further run, with no atom moved and the spins started along c. All the others leave it out.", "Plain r²SCAN's moments in the antiferromagnetic metals that we tested were about right where the measured ones are large, but 1 to 2 μB too high where those are about 2 μB or less. Plain r²SCAN also gives moments, small or large, to many metals that have no magnetic order."], "caution": "Some of these results are doubtful; see the notes after them.", "values": {"magnetic_order": "antiferromagnetic", "kind_of_order_is_decided_in_this_method": false, "net_moment_μB_per_formula_unit": 0.0, "site_moments_μB": {"Ni": [0.37, -0.37]}, "with_spin_orbit": {"sizes_of_spin_moments_μB": {"Ni": 0.49}}, "without_it_on_the_same_k_points": {"sizes_of_spin_moments_μB": {"Ni": 0.5}}, "list_of_orders": [{"order": "spins opposed in half of the Ni–Ni pairs at 2.86 Å and none at 4.49 Å (0.3 μB on Ni)", "energy_meV_per_magnetic_atom": -1.3}, {"order": "the ground state's order (spins opposed in all of the Ni–Ni pairs at 2.86 Å and half at 4.49 Å)", "energy_meV_per_magnetic_atom": 0.0}, {"order": "parallel spins", "energy_meV_per_magnetic_atom": 0}]}, "structure": {"cell": {"a": 5.755, "b": 6.94, "c": 2.847}, "sites": [["Ni", "2a", 0, 0, 0], ["Cu", "2b", 0.5, 0, 0], ["Au", "4f", 0.25, 0.25, 0.5]], "relaxed_in": "r²SCAN", "starting_structure": "a calculated one from the Alexandria database"}, "ground_state": {"method": "r²SCAN", "program": "dft", "energy_above_hull_meV_per_atom": 62}, "notes_on_the_results": {"notes": ["By their coarse meshes of k-points, the list's energies can be several meV off.", "The magnetic order is undecided, since the lowest states are too close to rank with confidence. The values are for one of them. Spins are opposed in all of the Ni–Ni pairs at 2.85 Å. The spins form (011) layers 1.3 Å apart, two up and two down. DFT often gives a metal weak moments that the real one lacks, so this one's may not be real.", "This is the lowest state found from 12 collinear starts. The list's distances and energies, per Ni, are from rougher runs with fewer k-points, on the structure relaxed from parallel spins. With the two compared states relaxed and with the full k-points, this state lies 3.9 meV per Ni below the state without moments. The order that is lowest in the list ends 3.8 meV per Ni above this one."]}}